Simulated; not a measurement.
{"material": "β-Al₀.₅In₀.₂₅Ga₁.₂₅O₃/β-Al₀.₂₅In₀.₂₅Ga₁.₅O₃ on β-Al₀.₅In₀.₂₅Ga₁.₂₅O₃(010)", "family": "junctions of β-Ga₂O₃'s alloys", "design": {"substrate": "beta-Al0.5In0.25Ga1.25O3", "face": "010", "first": "beta-Al0.5In0.25Ga1.25O3", "second": "beta-Al0.25In0.25Ga1.5O3"}, "junction": "β-Al₀.₅In₀.₂₅Ga₁.₂₅O₃/β-Al₀.₂₅In₀.₂₅Ga₁.₅O₃ on β-Al₀.₅In₀.₂₅Ga₁.₂₅O₃(010)", "structure": "β-gallia", "substrate": "β-Al₀.₅In₀.₂₅Ga₁.₂₅O₃", "face": "(010)", "method": {"program": "dft", "version": "0.2.0 for most permittivities and relaxations of superlattices", "settings": "PAW at 520 eV. Each layer is relaxed in r²SCAN as a strained bulk crystal. Its band edges are those of a dielectric-dependent hybrid, which is PBE0 with its share of exact exchange set once to the inverse of the layer's electronic permittivity in r²SCAN. r²SCAN adds the shifts from a finer k-mesh and from spin–orbit coupling. The potentials at the atoms of an r²SCAN superlattice line up the two layers, whose middles are held while the interfaces relax, and the barriers are the mean of its two interfaces'."}, "check_against_measurements": {"summary": "The barrier for electrons was compared with 10 measured junctions of β-(Al,Ga)₂O₃ on β-Ga₂O₃ (Bhuiyan et al., 2020, 2021 and 2023; Wakabayashi et al., 2018), each a valence offset from photoemission plus measured gaps, with up to 52% Al, which was rounded to eighths. Its mean error was 0.07 eV in a value and 0.12 eV in a change between two junctions, but nine of the ten come from one laboratory and are uncertain by 0.15 to 0.2 eV, and four are on (100), which isn't offered here since its calculated value depends by up to 0.2 eV on where the alloy's cell is cut. The barrier for holes, on which the type of alignment rests, failed its check, and the face's effect, alloys with In or more Al, other substrates and the gaps are unchecked.", "properties": {"barrier for electrons": {"bar": "met", "least_change_taken_as_resolved": "0.2 eV"}}, "failed": {"barrier for holes": "an error in a change of 0.133 eV, against a bar of 0.06 and 0.125 for predicting no change"}}, "warnings": "An alloy is one small ordered cell, the interfaces are undoped, and the atoms don't vibrate. Whether a layer could be grown, or would relax its strain, separate or take another structure, is untested.", "definitions": "The barrier for electrons is the second layer's conduction edge less the first's, and that for holes is the first's valence edge less the second's. Of the four methods, the last is the result, and the only one that the check against measurements speaks of. The substrate only sets the lattice in the plane. Strain is positive under tension, against a lattice that in an alloy is interpolated linearly between calculated ones.", "barriers_from_the_first_layer_into_the_second_eV": {"r²SCAN": {"electrons": -0.221, "holes": 0.129}, "HSE06": {"electrons": -0.204, "holes": 0.127}, "dielectric-dependent hybrid": {"electrons": -0.234, "holes": 0.073}, "that hybrid with spin–orbit coupling": {"electrons": -0.234, "holes": 0.073}}, "calculated_alignment": "between straddling and staggered, as one barrier is under 0.1 eV", "layers": [{"material": "β-Al₀.₅In₀.₂₅Ga₁.₂₅O₃", "is_an_ordered_model_of_an_alloy": true, "strains_along_the_cell_vectors_in_the_plane_percent": [0.0, 0.0], "principal_strains_in_the_plane_percent": [0.0, 0.0], "strain_along_the_growth_percent": -0.26, "mean_bonds_A": {"In–O": 2.133, "Ga–O": 1.997, "Al–O": 1.956, "Ga–O in tetrahedra": 1.845}, "electronic_permittivity_r2scan": 3.59, "share_of_exact_exchange": 0.278, "orbitals_of_the_edges_r2scan": {"valence": {"O 2p": 0.983, "Ga 3d": 0.01}, "conduction": {"O 2s": 0.294, "O 2p": 0.065, "In 5s": 0.135, "Ga 4s": 0.416, "Ga 4p": 0.007, "Al 3s": 0.076}}, "gap_eV": {"r²SCAN": 3.026, "HSE06": 4.128, "dielectric-dependent hybrid": 5.133, "that hybrid with spin–orbit coupling": 5.135}, "structure_before_relaxing_A": {"symbols": ["O", "O", "O", "O", "O", "O", "O", "O", "O", "O", "O", "O", "In", "Ga", "Al", "Al", "Ga", "Ga", "Ga", "Ga"], "cell": [[5.814, 0.0, 0.0], [-2.852713, 11.989287, 0.0], [0.0, 0.0, 3.054]], "positions": [[0.168842, 1.978232, 0.0], [2.779763, 2.074147, 0.0], [0.079252, 5.946686, 0.0], [2.882035, 6.042601, 0.0], [0.181524, 9.91514, 0.0], [2.792444, 10.011055, 0.0], [4.308391, 0.047957, 1.527], [1.607881, 3.920497, 1.527], [4.218801, 4.016411, 1.527], [-1.257514, 7.972876, 1.527], [1.353406, 8.06879, 1.527], [-1.347104, 11.94133, 1.527], [3.018482, 4.076358, 0.0], [-0.057195, 7.912929, 0.0], [1.369162, 1.918286, 1.527], [1.592125, 10.071001, 1.527], [4.365386, 1.079036, 0.0], [-1.404099, 10.910251, 0.0], [0.022258, 4.915608, 1.527], [2.939029, 7.073679, 1.527]]}, "structure_after_relaxing_A": {"symbols": ["O", "O", "O", "O", "O", "O", "O", "O", "O", "O", "O", "O", "In", "Ga", "Al", "Al", "Ga", "Ga", "Ga", "Ga"], "cell": [[5.814, 0.0, 0.0], [-2.852713, 11.989287, 0.0], [0.0, 0.0, 3.045912]], "positions": [[0.172324, 1.80546, 0.0], [2.689821, 1.903911, 0.0], [0.147799, 6.020946, 0.0], [2.925461, 6.211402, 0.0], [0.210551, 9.965958, 0.0], [2.737432, 10.048423, 0.0], [4.296041, -0.041287, 1.522956], [1.470456, 3.772472, 1.522956], [4.379164, 3.9762, 1.522956], [-1.200866, 8.04563, 1.522956], [1.384068, 8.200569, 1.522956], [-1.391651, 11.920697, 1.522956], [2.981441, 4.074478, 0.0], [-0.000497, 7.982445, 0.0], [1.304822, 1.783593, 1.522956], [1.573304, 10.115586, 1.522956], [4.331467, 0.992159, 0.0], [-1.431858, 10.891404, 0.0], [0.059233, 4.983225, 1.522956], [2.974358, 7.239599, 1.522956]]}}, {"material": "β-Al₀.₂₅In₀.₂₅Ga₁.₅O₃", "is_an_ordered_model_of_an_alloy": true, "strains_along_the_cell_vectors_in_the_plane_percent": [-0.41, -0.45], "principal_strains_in_the_plane_percent": [-0.47, -0.4], "strain_along_the_growth_percent": 0.16, "mean_bonds_A": {"In–O": 2.134, "Ga–O": 2.006, "Al–O": 1.95, "Ga–O in tetrahedra": 1.844}, "electronic_permittivity_r2scan": 3.7, "share_of_exact_exchange": 0.27, "orbitals_of_the_edges_r2scan": {"valence": {"O 2p": 0.985, "Ga 3d": 0.011}, "conduction": {"O 2s": 0.304, "O 2p": 0.037, "In 5s": 0.121, "Ga 4s": 0.486, "Ga 4p": 0.012, "Al 3s": 0.038}}, "gap_eV": {"r²SCAN": 2.934, "HSE06": 4.051, "dielectric-dependent hybrid": 4.973, "that hybrid with spin–orbit coupling": 4.974}, "structure_before_relaxing_A": {"symbols": ["O", "O", "O", "O", "O", "O", "O", "O", "O", "O", "O", "O", "In", "Ga", "Ga", "Al", "Ga", "Ga", "Ga", "Ga"], "cell": [[5.814, 0.0, 0.0], [-2.852713, 11.989287, 0.0], [0.0, 0.0, 3.078095]], "positions": [[0.168842, 1.978232, 0.0], [2.779763, 2.074147, 0.0], [0.079252, 5.946686, 0.0], [2.882035, 6.042601, 0.0], [0.181524, 9.91514, 0.0], [2.792444, 10.011055, 0.0], [4.308391, 0.047957, 1.539047], [1.607881, 3.920497, 1.539047], [4.218801, 4.016411, 1.539047], [-1.257514, 7.972876, 1.539047], [1.353406, 8.06879, 1.539047], [-1.347104, 11.94133, 1.539047], [3.018482, 4.076358, 0.0], [-0.057195, 7.912929, 0.0], [1.369162, 1.918286, 1.539047], [1.592125, 10.071001, 1.539047], [4.365386, 1.079036, 0.0], [-1.404099, 10.910251, 0.0], [0.022258, 4.915608, 1.539047], [2.939029, 7.073679, 1.539047]]}, "structure_after_relaxing_A": {"symbols": ["O", "O", "O", "O", "O", "O", "O", "O", "O", "O", "O", "O", "In", "Ga", "Ga", "Al", "Ga", "Ga", "Ga", "Ga"], "cell": [[5.814, 0.0, 0.0], [-2.852713, 11.989287, 0.0], [0.0, 0.0, 3.074915]], "positions": [[0.113054, 1.826556, 0.0], [2.719844, 1.917448, 0.0], [0.14349, 6.04094, 0.0], [2.934047, 6.23283, 0.0], [0.214274, 9.950268, 0.0], [2.723544, 10.025284, 0.0], [4.293579, -0.066139, 1.537458], [1.504111, 3.846806, 1.537458], [4.392634, 4.012389, 1.537458], [-1.200986, 8.058684, 1.537458], [1.379936, 8.191519, 1.537458], [-1.394372, 11.852418, 1.537458], [3.009227, 4.09293, 0.0], [-0.005241, 7.980928, 0.0], [1.294897, 1.788797, 1.537458], [1.570429, 10.089294, 1.537458], [4.312069, 0.946498, 0.0], [-1.439317, 10.843054, 0.0], [0.070241, 5.020385, 1.537458], [2.977405, 7.241981, 1.537458]]}}], "superlattice": {"thicknesses_A": {"β-Al₀.₂₅In₀.₂₅Ga₁.₅O₃": 10.8, "β-Al₀.₅In₀.₂₅Ga₁.₂₅O₃": 10.7}, "atoms_held": [2, 5, 9, 12, 16, 19, 22, 25, 29, 32, 36, 39, 44, 47, 50, 53, 58, 61, 64, 67, 71, 74, 78, 81, 85, 88, 93, 96, 100, 103, 107, 110, 113, 116, 121, 124, 127, 130, 135, 138], "structure_before_relaxing_A": {"symbols": ["O", "O", "O", "O", "O", "O", "O", "O", "O", "O", "O", "O", "O", "O", "O", "O", "O", "O", "O", "O", "O", "O", "O", "O", "O", "O", "O", "O", "O", "O", "O", "O", "O", "O", "O", "O", "O", "O", "O", "O", "O", "O", "In", "In", "In", "In", "Ga", "Ga", "Ga", "Ga", "Ga", "Ga", "Al", "Al", "Al", "Al", "Ga", "Ga", "Ga", "Ga", "Ga", "Ga", "Ga", "Ga", "Ga", "Ga", "Ga", "Ga", "Ga", "Ga", "O", "O", "O", "O", "O", "O", "O", "O", "O", "O", "O", "O", "O", "O", "O", "O", "O", "O", "O", "O", "O", "O", "O", "O", "O", "O", "O", "O", "O", "O", "O", "O", "O", "O", "O", "O", "O", "O", "O", "O", "O", "O", "In", "In", "In", "Ga", "Ga", "Ga", "Ga", "Al", "Al", "Al", "Al", "Al", "Al", "Al", "Ga", "Ga", "Ga", "Ga", "Ga", "Ga", "Ga", "Ga", "Ga", "Ga", "Ga", "Ga", "Ga", "Ga"], "cell": [[5.814, 0.0, 0.0], [-2.852713, 11.989287, 0.0], [0.0, 0.0, 21.422894]], "positions": [[0.113054, 1.826556, -0.0], [0.113054, 1.826556, 3.074915], [0.113054, 1.826556, 6.14983], [0.113054, 1.826556, 9.224745], [2.719844, 1.917448, 3.074915], [2.719844, 1.917448, 6.14983], [2.719844, 1.917448, 9.224745], [0.14349, 6.04094, -0.0], [0.14349, 6.04094, 3.074915], [0.14349, 6.04094, 6.14983], [0.14349, 6.04094, 9.224745], [2.934047, 6.23283, 3.074915], [2.934047, 6.23283, 6.14983], [2.934047, 6.23283, 9.224745], [0.214274, 9.950268, -0.0], [0.214274, 9.950268, 3.074915], [0.214274, 9.950268, 6.14983], [0.214274, 9.950268, 9.224745], [2.723544, 10.025284, 3.074915], [2.723544, 10.025284, 6.14983], [2.723544, 10.025284, 9.224745], [1.440866, 11.923148, 1.537458], [1.440866, 11.923148, 4.612373], [1.440866, 11.923148, 7.687288], [1.504111, 3.846806, 1.537458], [1.504111, 3.846806, 4.612373], [1.504111, 3.846806, 7.687288], [1.504111, 3.846806, 10.762203], [4.392634, 4.012389, 1.537458], [4.392634, 4.012389, 4.612373], [4.392634, 4.012389, 7.687288], [-1.200986, 8.058684, 1.537458], [-1.200986, 8.058684, 4.612373], [-1.200986, 8.058684, 7.687288], [-1.200986, 8.058684, 10.762203], [1.379936, 8.191519, 1.537458], [1.379936, 8.191519, 4.612373], [1.379936, 8.191519, 7.687288], [-1.394372, 11.852418, 1.537458], [-1.394372, 11.852418, 4.612373], [-1.394372, 11.852418, 7.687288], [-1.394372, 11.852418, 10.762203], [3.009227, 4.09293, -0.0], [3.009227, 4.09293, 3.074915], [3.009227, 4.09293, 6.14983], [3.009227, 4.09293, 9.224745], [-0.005241, 7.980928, 3.074915], [-0.005241, 7.980928, 6.14983], [-0.005241, 7.980928, 9.224745], [1.294897, 1.788797, 1.537458], [1.294897, 1.788797, 4.612373], [1.294897, 1.788797, 7.687288], [1.570429, 10.089294, 1.537458], [1.570429, 10.089294, 4.612373], [1.570429, 10.089294, 7.687288], [1.570429, 10.089294, 10.762203], [4.312069, 0.946498, -0.0], [4.312069, 0.946498, 3.074915], [4.312069, 0.946498, 6.14983], [4.312069, 0.946498, 9.224745], [-1.439317, 10.843054, 3.074915], [-1.439317, 10.843054, 6.14983], [-1.439317, 10.843054, 9.224745], [0.070241, 5.020385, 1.537458], [0.070241, 5.020385, 4.612373], [0.070241, 5.020385, 7.687288], [2.977405, 7.241981, 1.537458], [2.977405, 7.241981, 4.612373], [2.977405, 7.241981, 7.687288], [2.977405, 7.241981, 10.762203], [0.172324, 1.80546, 12.285159], [0.172324, 1.80546, 15.33107], [0.172324, 1.80546, 18.376982], [2.689821, 1.903911, 12.285159], [2.689821, 1.903911, 15.33107], [2.689821, 1.903911, 18.376982], [2.689821, 1.903911, 0.0], [0.147799, 6.020946, 12.285159], [0.147799, 6.020946, 15.33107], [0.147799, 6.020946, 18.376982], [2.925461, 6.211402, 12.285159], [2.925461, 6.211402, 15.33107], [2.925461, 6.211402, 18.376982], [2.925461, 6.211402, 0.0], [0.210551, 9.965958, 12.285159], [0.210551, 9.965958, 15.33107], [0.210551, 9.965958, 18.376982], [2.737432, 10.048423, 12.285159], [2.737432, 10.048423, 15.33107], [2.737432, 10.048423, 18.376982], [2.737432, 10.048423, 0.0], [1.443328, 11.948, 10.762202], [1.443328, 11.948, 13.808114], [1.443328, 11.948, 16.854026], [1.443328, 11.948, 19.899938], [1.470456, 3.772472, 13.808114], [1.470456, 3.772472, 16.854026], [1.470456, 3.772472, 19.899938], [4.379164, 3.9762, 10.762202], [4.379164, 3.9762, 13.808114], [4.379164, 3.9762, 16.854026], [4.379164, 3.9762, 19.899938], [-1.200866, 8.04563, 13.808114], [-1.200866, 8.04563, 16.854026], [-1.200866, 8.04563, 19.899938], [1.384068, 8.200569, 10.762202], [1.384068, 8.200569, 13.808114], [1.384068, 8.200569, 16.854026], [1.384068, 8.200569, 19.899938], [-1.391651, 11.920697, 13.808114], [-1.391651, 11.920697, 16.854026], [-1.391651, 11.920697, 19.899938], [2.981441, 4.074478, 12.285159], [2.981441, 4.074478, 15.33107], [2.981441, 4.074478, 18.376982], [-0.000497, 7.982445, 12.285159], [-0.000497, 7.982445, 15.33107], [-0.000497, 7.982445, 18.376982], [-0.000497, 7.982445, 0.0], [1.304822, 1.783593, 10.762202], [1.304822, 1.783593, 13.808114], [1.304822, 1.783593, 16.854026], [1.304822, 1.783593, 19.899938], [1.573304, 10.115586, 13.808114], [1.573304, 10.115586, 16.854026], [1.573304, 10.115586, 19.899938], [4.331467, 0.992159, 12.285159], [4.331467, 0.992159, 15.33107], [4.331467, 0.992159, 18.376982], [-1.431858, 10.891404, 12.285159], [-1.431858, 10.891404, 15.33107], [-1.431858, 10.891404, 18.376982], [-1.431858, 10.891404, 0.0], [0.059233, 4.983225, 10.762202], [0.059233, 4.983225, 13.808114], [0.059233, 4.983225, 16.854026], [0.059233, 4.983225, 19.899938], [2.974358, 7.239599, 13.808114], [2.974358, 7.239599, 16.854026], [2.974358, 7.239599, 19.899938]]}, "structure_after_relaxing_A": {"symbols": ["O", "O", "O", "O", "O", "O", "O", "O", "O", "O", "O", "O", "O", "O", "O", "O", "O", "O", "O", "O", "O", "O", "O", "O", "O", "O", "O", "O", "O", "O", "O", "O", "O", "O", "O", "O", "O", "O", "O", "O", "O", "O", "In", "In", "In", "In", "Ga", "Ga", "Ga", "Ga", "Ga", "Ga", "Al", "Al", "Al", "Al", "Ga", "Ga", "Ga", "Ga", "Ga", "Ga", "Ga", "Ga", "Ga", "Ga", "Ga", "Ga", "Ga", "Ga", "O", "O", "O", "O", "O", "O", "O", "O", "O", "O", "O", "O", "O", "O", "O", "O", "O", "O", "O", "O", "O", "O", "O", "O", "O", "O", "O", "O", "O", "O", "O", "O", "O", "O", "O", "O", "O", "O", "O", "O", "O", "O", "In", "In", "In", "Ga", "Ga", "Ga", "Ga", "Al", "Al", "Al", "Al", "Al", "Al", "Al", "Ga", "Ga", "Ga", "Ga", "Ga", "Ga", "Ga", "Ga", "Ga", "Ga", "Ga", "Ga", "Ga", "Ga"], "cell": [[5.814, 0.0, 0.0], [-2.852713, 11.989287, 0.0], [0.0, 0.0, 21.422894]], "positions": [[0.142853, 1.814802, -0.057116], [0.111609, 1.828909, 3.070431], [0.113054, 1.826556, 6.14983], [0.146817, 1.81085, 9.28493], [2.717228, 1.917723, 3.071938], [2.719844, 1.917448, 6.14983], [2.707318, 1.908434, 9.277948], [0.144846, 6.031362, 0.006848], [0.141324, 6.040465, 3.075664], [0.14349, 6.04094, 6.14983], [0.147178, 6.030594, 9.223249], [2.931711, 6.227212, 3.079049], [2.934047, 6.23283, 6.14983], [2.930262, 6.220867, 9.215767], [0.212232, 9.958545, 0.005989], [0.214006, 9.953964, 3.073579], [0.214274, 9.950268, 6.14983], [0.213291, 9.958361, 9.224263], [2.722394, 10.029824, 3.073229], [2.723544, 10.025284, 6.14983], [2.732138, 10.037397, 9.225508], [1.445018, 11.939592, 1.530701], [1.440866, 11.923148, 4.612373], [1.447251, 11.937849, 7.696587], [1.49553, 3.838254, 1.54128], [1.504111, 3.846806, 4.612373], [1.49759, 3.837757, 7.685172], [1.479223, 3.780324, 10.751946], [4.39041, 3.994546, 1.537631], [4.392634, 4.012389, 4.612373], [4.391331, 3.997698, 7.69002], [-1.201542, 8.053289, 1.543282], [-1.200986, 8.058684, 4.612373], [-1.198927, 8.052241, 7.68612], [-1.199406, 8.048894, 10.74923], [1.380772, 8.195778, 1.538312], [1.379936, 8.191519, 4.612373], [1.381868, 8.196031, 7.690958], [-1.392631, 11.862113, 1.54142], [-1.394372, 11.852418, 4.612373], [-1.391495, 11.859136, 7.683578], [-1.391003, 11.910488, 10.752176], [2.994418, 4.082426, 0.008731], [3.007237, 4.086053, 3.076823], [3.009227, 4.09293, 6.14983], [2.995997, 4.08017, 9.221135], [-0.004606, 7.984016, 3.076056], [-0.005241, 7.980928, 6.14983], [-0.001692, 7.981894, 9.220139], [1.279932, 1.78992, 1.519334], [1.294897, 1.788797, 4.612373], [1.282774, 1.788144, 7.70472], [1.57135, 10.101454, 1.534805], [1.570429, 10.089294, 4.612373], [1.57301, 10.099611, 7.693094], [1.574415, 10.103078, 10.757865], [4.320662, 0.969804, -0.006374], [4.309474, 0.94969, 3.076025], [4.312069, 0.946498, 6.14983], [4.323565, 0.967099, 9.236206], [-1.439957, 10.847358, 3.073946], [-1.439317, 10.843054, 6.14983], [-1.434192, 10.869562, 9.2334], [0.061465, 5.014977, 1.543602], [0.070241, 5.020385, 4.612373], [0.063919, 5.016317, 7.684529], [2.974986, 7.240819, 1.545749], [2.977405, 7.241981, 4.612373], [2.976485, 7.242334, 7.685741], [2.977334, 7.237902, 10.746929], [0.175625, 1.80109, 12.287565], [0.172324, 1.80546, 15.33107], [0.172944, 1.803864, 18.371199], [2.693292, 1.901779, 12.282615], [2.689821, 1.903911, 15.33107], [2.690366, 1.903541, 18.374566], [2.704323, 1.910497, -0.049741], [0.150748, 6.021383, 12.278537], [0.147799, 6.020946, 15.33107], [0.14935, 6.021926, 18.377498], [2.927743, 6.216109, 12.27606], [2.925461, 6.211402, 15.33107], [2.927789, 6.216792, 18.381092], [2.929227, 6.221397, 0.014956], [0.211204, 9.960545, 12.281462], [0.210551, 9.965958, 15.33107], [0.210675, 9.962081, 18.376015], [2.739133, 10.04282, 12.282385], [2.737432, 10.048423, 15.33107], [2.738541, 10.043466, 18.375321], [2.730668, 10.037244, 0.004314], [1.44253, 11.931566, 10.762424], [1.444481, 11.946215, 13.807159], [1.443328, 11.948, 16.854026], [1.440089, 11.932356, 19.892843], [1.472666, 3.773159, 13.803867], [1.470456, 3.772472, 16.854026], [1.477201, 3.781663, 19.902443], [4.381084, 3.996668, 10.753841], [4.378359, 3.980179, 13.805274], [4.379164, 3.9762, 16.854026], [4.380482, 3.994326, 19.900523], [-1.199315, 8.042714, 13.804908], [-1.200866, 8.04563, 16.854026], [-1.200795, 8.050915, 19.905894], [1.384301, 8.195585, 10.753938], [1.384627, 8.199177, 13.807249], [1.384068, 8.200569, 16.854026], [1.382903, 8.196209, 19.901324], [-1.389953, 11.918213, 13.805319], [-1.391651, 11.920697, 16.854026], [-1.392595, 11.911953, 19.902753], [2.984897, 4.07844, 12.277671], [2.981441, 4.074478, 15.33107], [2.98306, 4.080885, 18.378952], [-0.001033, 7.978892, 12.278408], [-0.000497, 7.982445, 15.33107], [-0.001303, 7.979398, 18.378581], [-0.003064, 7.981946, 0.011018], [1.317742, 1.780652, 10.775413], [1.305988, 1.782969, 13.810213], [1.304822, 1.783593, 16.854026], [1.315944, 1.782733, 19.88043], [1.574055, 10.112308, 13.807021], [1.573304, 10.115586, 16.854026], [1.572359, 10.103574, 19.897331], [4.334981, 0.986022, 12.2811], [4.331467, 0.992159, 15.33107], [4.332653, 0.989521, 18.377722], [-1.4307, 10.886833, 12.281986], [-1.431858, 10.891404, 15.33107], [-1.431444, 10.886938, 18.375419], [-1.435591, 10.868339, -0.004404], [0.068746, 4.989835, 10.748344], [0.060572, 4.985285, 13.804052], [0.059233, 4.983225, 16.854026], [0.066541, 4.98974, 19.906201], [2.974801, 7.237866, 13.804009], [2.974358, 7.239599, 16.854026], [2.97629, 7.240282, 19.908673]]}}, "run_times": ["r²SCAN relaxation of a strained layer in the DFT code, 2 runs (20 atoms): 45 to 169 s each on 16 vCPUs (Intel Xeon).", "r²SCAN bands and permittivity of a strained layer in the DFT code, 2 runs (20 atoms): 82 to 126 s each on 16 vCPUs (AMD EPYC).", "r²SCAN, HSE06, dielectric-dependent hybrid and spin–orbit levels of a strained layer in the DFT code, 2 runs (20 atoms): 82 to 173 s each on 16 vCPUs (AMD EPYC, Intel Xeon).", "r²SCAN relaxation of the superlattice (140 atoms): 393 s on 16 vCPUs (Intel Xeon)."]}